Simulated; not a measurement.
{"material": "amorphous Si₇₂Al₂₈ oxide", "nominal_atomic_percent": {"Al": 9.79, "O": 65.03, "Si": 25.17}, "how_its_cells_were_made": "The learned potential PET-MAD-S 1.6 cooled 6 melts of about 102 atoms (starting temperature 4100 to 4500 K) at 90 to 99 K/ps, with its pressure corrected to DFT's, to 45% of their starting temperature, and then to 300 K in a few ps. VASP, in r²SCAN+rVV10 without spin, then relaxed each glass's atoms and volume at 0 K. Springs kept the hot anions from pairing. So fast a quench leaves more disorder than a real glass has, and the composition may really crystallise or unmix.", "cells": 6, "density": {"method": "The volume that VASP's r²SCAN+rVV10 gave after the learned potential's quench.", "known_error": "It was 4% from the measured density (root mean square) in 45 oxide glasses and dense films.", "g_per_cm3": 2.38}, "thermal_conductivity": {"method": "Calculated by the harmonic theory of Allen and Feldman, in r²SCAN+rVV10 without spin, by our plane-wave PAW DFT code. That relaxed each cell's atoms again at its volume, to 0.003 eV/Å, and found its force constants by perturbation theory, at 500 eV and Γ. They were interpolated to 4×4×4 wavevectors, with the long-ranged forces of the Born charges. A mode's diffusivity sums its couplings to the others by the heat flux, and we gave that sum's delta function a Gaussian's standard deviation of 1.4 to 1.5 meV, which is four spacings of the lower half of the modes. The modes have Bose–Einstein statistics, and the structure is frozen at every temperature. Anharmonicity, the long free paths of sound waves, any electrons' heat and a film's interfaces are left out.", "known_error": "It usually reads low, and it failed its check on films. For about 55 bulk oxide glasses at room temperature, it gave a median 0.8 of the measured value, and 0.65 to 1.1 for eight in ten. About a quarter of those were measured as diffusivities, which we multiplied by our own heat capacities. For 19 oxide and nitride films the median was 0.8 too, but that range was 0.5 to 1.6, and it predicted the changes between one laboratory's films no better than assuming none. In–Zn and In–Ga–Zn oxides read 0.45 to 0.75, and no oxide of Hf or Zr could be checked. Other temperatures are nearly unchecked, and the cold values can be much lower still, as Si₃N₄'s was at 100 K.", "numerical_tests": "In tests on three to fourteen oxide cells each, other k-points, a higher cutoff or HSE06 moved the value at 300 K by under 2%. Twice the atoms moved Al₂O₃'s by 2%, and SiO₂'s by −1 ± 8%. VASP's force constants, with our own sum, agreed within 3% in two cells.", "at_300_k_w_per_m_k": 0.938, "its_standard_error_over_the_cells": 0.03, "by_cell_at_300_k_w_per_m_k": {"1": 0.957, "2": 0.942, "3": 0.836, "4": 0.935, "5": 0.929, "6": 1.03}, "thermal_diffusivity_at_300_k_mm2_per_s": 0.525, "by_temperature_w_per_m_k": {"100 K": 0.452, "150 K": 0.639, "200 K": 0.77, "250 K": 0.866, "300 K": 0.938, "400 K": 1.04, "500 K": 1.1, "600 K": 1.14}}, "minimum_thermal_conductivity": {"method": "Cahill and Pohl's formula, for comparison, with the speeds of sound from Voigt's averages of VASP's r²SCAN+rVV10 elastic constants. For those a learned potential proposed how the ions follow a strain.", "known_error": "For about 75 oxides and nitrides, the value at 300 K was a median 1.0 times the measured one, and 0.7 to 1.6 for eight in ten. Such cells' Young's moduli average about a fifth under the measured ones, so the speeds are probably a tenth low.", "longitudinal_and_transverse_speeds_km_per_s": [6.01, 3.58], "at_300_k_w_per_m_k": 1.1, "at_high_temperature_w_per_m_k": 1.3}, "thermodynamics": {"method": "Our harmonic sums over the same r²SCAN+rVV10 modes of our DFT code, at constant volume.", "known_error": "They weren't checked against measurements. They leave out anharmonicity, expansion, the glass transition and the configurational entropy.", "heat_capacity_j_per_g_k": {"100 K": 0.264, "150 K": 0.419, "200 K": 0.549, "250 K": 0.658, "300 K": 0.75, "400 K": 0.888, "500 K": 0.981, "600 K": 1.04}, "vibrational_entropy_at_300_k_j_per_k_and_mole_of_atoms": 14.2, "zero_point_energy_mev_per_atom": 101.0}, "vibrations": {"method": "Our sums over the same harmonic r²SCAN+rVV10 modes and Allen–Feldman diffusivities of our DFT code, with the cells pooled. A participation ratio is 1 where all atoms share a mode's energy equally.", "known_error": "They weren't checked against measurements. In four cells of various glasses, VASP's wavenumbers agreed within about 5 cm⁻¹ (root mean square). So small a cell describes the lowest band poorly, and overstates a localised mode's participation ratio.", "columns": ["per cent of the modes", "their mean diffusivity in mm²/s", "per cent of the conductivity at 300 K", "their mean participation ratio at Γ", "per cent of the infrared intensity at Γ, by the Born charges of every cell"], "by_wavenumber_per_cm": {"0 to 100": [5.6, 0.929, 16.2, 0.48, 0.1], "100 to 200": [11.8, 0.755, 26.8, 0.5, 0.6], "200 to 300": [12.5, 0.612, 21.5, 0.47, 1.6], "300 to 400": [13.6, 0.461, 15.8, 0.48, 5.3], "400 to 500": [10.8, 0.336, 7.9, 0.45, 9.0], "500 to 600": [6.8, 0.288, 3.6, 0.35, 4.8], "600 to 700": [5.9, 0.367, 3.2, 0.35, 6.1], "700 to 800": [7.6, 0.276, 2.5, 0.29, 6.6], "800 to 900": [5.7, 0.159, 0.9, 0.2, 8.6], "900 to 1000": [2.9, 0.055, 0.1, 0.07, 8.2], "1000 to 1100": [8.0, 0.156, 0.6, 0.16, 31.3], "1100 to 1200": [6.9, 0.27, 0.7, 0.2, 14.9], "1200 to 1300": [2.0, 0.224, 0.1, 0.08, 3.0]}}, "dielectric_response": {"method": "Perturbation theory in r²SCAN+rVV10 by our DFT code, on a shifted 2×2×2 mesh, with the ions' part from the harmonic modes at Γ. One soft mode can dominate that part in a cell, so these are medians over every cell.", "known_error": "These weren't themselves checked against measurements. In 356 oxide cells both constants were a median 2% above those of a method in VASP, whose static constant erred by about 25% against measured oxides. That one was 1.6 to 1.8 times too high for five of nine films with much La or Zr, and only 0.4 to 0.6 of the four highest measured constants, those of Nb₂O₅, SrTa₂O₆, LaLuO₃ and a bismuth borate.", "electronic_dielectric_constant": 2.27, "static_dielectric_constant": 4.72, "mean_born_charges_e": {"Al": 2.67, "O": -1.63, "Si": 3.18}}, "run_times": ["r²SCAN+rVV10 relaxation, perturbation theory with a field and Allen–Feldman sums in our DFT code, 6 runs (100 to 103 atoms): 380 to 566 s each on 16 vCPUs (AMD EPYC)."]}